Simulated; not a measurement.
{"formula": "Fe7O4(PO4)4", "space_group": "P-1", "property": "band gap", "method": {"name": "HSE06, without phonons or spin–orbit coupling", "program": "dft", "known_error": "In our tests on 44 magnetic insulators of 3d metals, HSE06 missed the measured gap, mostly an edge of absorption, by 0.7 eV on average, and was usually too wide."}, "notes": ["Whether the gap is direct is left open, since the calculated cell is nearly 2 copies of a smaller one, whose bands it folds together.", "The remaining notes are on the crystal's structure and ground state.", "r²SCAN+U can choose the wrong magnetic order, or give one to a crystal that really has none."], "structure": {"cell": {"a": 7.241, "b": 7.344, "c": 7.512, "alpha": 90.36, "beta": 91.29, "gamma": 117.91}, "sites": [["Fe", "1a", 0, 0, 0], ["Fe", "1c", 0, 0.5, 0], ["Fe", "1f", 0.5, 0, 0.5], ["Fe", "2i", 0.2407, 0.753, 0.7588], ["Fe", "2i", 0.2815, 0.2687, 0.2757], ["P", "2i", 0.0051, 0.2486, 0.627], ["P", "2i", 0.4883, 0.2522, 0.8752], ["O", "2i", -0.0056, 0.7552, 0.8663], ["O", "2i", 0.0695, 0.4416, 0.7472], ["O", "2i", 0.0606, 0.9361, 0.2489], ["O", "2i", 0.1822, 0.2797, 0.5086], ["O", "2i", 0.1893, 0.79, 0.4895], ["O", "2i", 0.3073, 0.1909, 0.0046], ["O", "2i", 0.3183, 0.7246, 0.015], ["O", "2i", 0.4132, 0.0732, 0.7385], ["O", "2i", 0.4592, 0.5513, 0.221], ["O", "2i", 0.4956, 0.2089, 0.3473]], "relaxed_in": "r²SCAN+U (U = 2.5 eV on Fe)", "starting_structure": "a calculated one from the Materials Project"}, "values": {"band_gap_eV": 1.67, "gap_type": null, "least_direct_gap_eV": null, "sizes_of_the_largest_moments_within_atomic_spheres_μB": {"Fe": 4.07, "O": 0.1}}, "ground_state": {"method": "r²SCAN+U", "program": "dft", "energy_above_hull_meV_per_atom": 16, "band_gap_eV": 1.16, "magnetic_order": "ferrimagnetic"}, "run_times": {"this_property": ["HSE06 single point with band energies (31 atoms, 3×3×3 k-mesh, bands at 11 k-points, spin-polarised): 3.1 min on 16 vCPUs (AMD EPYC)."]}}